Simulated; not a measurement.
{"formula": "MnCuGa", "space_group": "P6_3/mmc", "property": "Bader charges", "method": {"name": "r²SCAN, with Bader's analysis of the density", "program": "our DFT code", "known_error": "In our tests on over 100 crystals, our DFT code's and VASP's mean charges of an element differed by 0.01 e in the median, and by about 0.3 e at most, in perchlorates, where our DFT code's match a calculation with all the electrons."}, "notes": ["A Bader charge is not an oxidation state: in a salt it's usually smaller, and in an alloy it also counts how the atoms share the space.", "Our own script averages the atoms' charges, and gives any maximum of the density on a bond between two like atoms of a non-metal or metalloid to those atoms.", "Electrons between the atoms, as in an electride, count as an atom's unless the density has a maximum there.", "The remaining notes are on the crystal's structure and ground state.", "r²SCAN can give a metal moments that are too large, or that the real one lacks, and can choose the wrong order.", "r²SCAN's large moments on Mn made several metals' volumes over 5% too large in our tests."], "structure": {"cell": {"a": 4.164, "c": 5.498}, "sites": [["Mn", "2a", 0, 0, 0], ["Cu", "2c", "1/3", "2/3", 0.25], ["Ga", "2d", "1/3", "2/3", 0.75]], "relaxed_in": "r²SCAN", "starting_structure": "a calculated one from the Alexandria database"}, "values": {"mean_charges_e": {"Mn": 0.62, "Cu": -0.46, "Ga": -0.16}, "mean_basin_volumes_Å3": {"Mn": 12.1, "Cu": 14.0, "Ga": 15.1}}, "ground_state": {"method": "r²SCAN", "program": "our DFT code", "energy_above_hull_meV_per_atom": 0, "magnetic_order": "antiferromagnetic"}, "run_times": {"this_property": ["Our DFT code, r²SCAN single point with Bader charges (12 atoms, 540 k-points, spin-polarised): 28 s on 16 vCPUs (AMD EPYC)."]}}